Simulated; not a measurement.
{"formula": "Ta2Se3S", "space_group": "P-6m2", "property": "a calculation that gave no result", "of": {"calculation": "magnetocrystalline anisotropy", "settings": {"functional": "r2SCAN", "self-consistent": false}}, "method": {"name": "magnetocrystalline anisotropy, for the crystal as relaxed in r²SCAN+rVV10", "program": "dft"}, "notes": ["The remaining notes are on the crystal's structure and ground state.", "The magnetic orders were compared without spin–orbit coupling, which is strong on Ta, and can change which is lowest.", "r²SCAN+rVV10 can give a metal moments that are too large, or that the real one lacks, and can choose the wrong order."], "caution": "The crystal's structure or ground state is in some doubt; see the notes after the results.", "structure": {"cell": {"a": 3.42, "c": 25.694}, "sites": [["Ta", "1a", 0, 0, 0], ["Ta", "1b", 0, 0, 0.5], ["Ta", "2h", "1/3", "2/3", 0.2457], ["Se", "2g", 0, 0, 0.1805], ["Se", "2g", 0, 0, 0.311], ["Se", "2h", "1/3", "2/3", 0.4348], ["S", "2h", "1/3", "2/3", 0.0595]], "relaxed_in": "r²SCAN+rVV10", "starting_structure": "a calculated one from the Alexandria database"}, "ground_state": {"method": "r²SCAN+rVV10", "program": "dft", "energy_above_hull_meV_per_atom": 10, "magnetic_order": "ferromagnetic", "kind_of_order_is_decided_in_this_method": false}, "notes_on_the_results": {"notes": ["The anisotropy is not settled, since the spins' response to spin–orbit coupling could not be solved.", "The remaining notes are on the crystal's structure and ground state.", "The crystal's relaxation began in space group P3m1 with 12 atoms in the primitive cell, and ended within 0.03 Å of the higher symmetry of space group P-6m2.", "The magnetic order is undecided, since the lowest states are too close to rank with confidence."]}, "run_times": {"this_calculation": ["r²SCAN single point with force-theorem magnetic anisotropy, stopped by an error (12 atoms, 225 k-points, spin-polarised): 99 s on 16 vCPUs (AMD EPYC)."]}}